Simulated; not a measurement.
{"formula": "SiO2", "space_group": "Imma", "property": "band gap", "method": {"name": "HSE06, without phonons or spin–orbit coupling, but for the values that name the coupling", "program": "dft"}, "notes": ["The remaining notes are on the crystal's structure and ground state.", "A crystal with this formula and space group has been made, but this one began from another, predicted structure, and needn't have the same arrangement of atoms."], "caution": "The crystal's structure or ground state is in some doubt; see the notes after the results.", "structure": {"cell": {"a": 5.247, "b": 9.526, "c": 8.895}, "sites": [["Si", "8h", 0, 0.084, 0.1555], ["O", "4a", 0, 0, 0], ["O", "4e", 0, 0.25, 0.1207], ["O", "8g", 0.25, 0.0416, 0.25]], "relaxed_in": "r²SCAN", "starting_structure": "a calculated one from the Materials Project"}, "values": {"band_gap_eV": 7.17, "gap_type": "direct", "valence_top_at": "Γ", "conduction_bottom_at": "Γ", "least_direct_gap_eV": 7.17, "band_gap_with_spin_orbit_eV": 7.17}, "measured": ["Measured on SiO2 (phase not stated): band gap 9.0 eV (indirect).", "Measured on SiO2 (amorphous, fused silica): band gap 8.7 eV.", "Measured on SiO2 (phase not stated): band gap 9.0 eV (300 K).", "Measured on SiO2 (P42/mnm): optical gap 8.75 eV (single crystal, 290 K, optical absorption threshold)."], "ground_state": {"method": "r²SCAN", "program": "dft", "energy_above_hull_meV_per_atom": 21, "band_gap_eV": 6.18, "magnetic_order": "none"}, "notes_on_the_results": {"notes": ["Spin–orbit coupling doesn't change the gap in r²SCAN on this structure, and so is taken not to change HSE06's.", "The remaining notes are on the crystal's structure and ground state.", "The crystal lies 21 meV per atom above another structure of this formula, a measured one (COD 9005017) in space group P3_221."], "on_the_method": {"known_error": "In our tests on 19 crystals other than halides to which it gave over 6 eV, HSE06 missed the measured gap, mostly an edge of absorption, by 0.65 eV on average, and was usually too narrow."}}, "run_times": {"this_property": ["HSE06 single point (12 atoms, 32 k-points): 9 s on 16 vCPUs (Intel Xeon).", "r²SCAN+SOC single point with band energies (12 atoms, 45 k-points, with a search for the band edges over many further k-points): 10 s on 16 vCPUs (Intel Xeon).", "Together these used 5.1 vCPU-minutes.", "Of these, the runs added for a study of the band edges with spin–orbit coupling (methods run: r²SCAN+SOC) used 2.7 vCPU-minutes.", "A calculation may also rest on runs that weren't added for it."]}}